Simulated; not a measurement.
{"formula": "Zr4ON3", "space_group": "Cmmm", "property": "phonon spectrum", "method": {"name": "harmonic phonons by finite displacements in r²SCAN", "program": "The DFT code for the forces and phonopy 4.13 for the interpolation, with our own scripts for the force constants and sums", "known_error": "In our tests on crystals that r²SCAN makes metals without moments, the entropy at 298 K was typically 2% from the measured one and at worst 13% too low (13 crystals), the highest optical frequency at Γ, without any longitudinal shift, typically 4% and at worst 14% (14), and the zone's boundary wasn't tested."}, "notes": ["The force constants are from frozen waves at 9 distinct wavevectors, on a superlattice that is at least 11 Å across.", "The electrons are smeared by 0.15 eV, which weakens any anomaly that comes from the Fermi surface.", "The sums over the modes are given whether or not the crystal survives to each temperature, and leave out anharmonicity, thermal expansion and the electrons' part.", "The k-points can move a metal's low modes far: in our tests a denser mesh raised one by half in one metal, and made a large imaginary one real in another.", "An instability that the Fermi surface causes between the calculated wavevectors could be missed, as could a weak one to a uniform strain.", "The Debye temperature is that of a Debye spectrum with the same mean frequency, and can lie far from the usual one, which rests on the sound waves.", "The dispersion's lines are in the reciprocal axes of the conventional cell, and run from Γ up to the wave that doubles the primitive cell. A point with * is interpolated, which is least sure for the lowest branches, and can make a real mode imaginary.", "Wavevectors q are in the reciprocal axes of the conventional cell. After ≡ comes the shortest equivalent one."], "structure": {"cell": {"a": 6.481, "b": 9.189, "c": 3.252}, "sites": [["Zr", "4g", 0.2345, 0, 0], ["Zr", "4j", 0, 0.2413, 0.5], ["O", "2c", 0.5, 0, 0.5], ["N", "2d", 0, 0, 0.5], ["N", "4e", 0.25, 0.25, 0]], "relaxed_in": "r²SCAN", "starting_structure": "a calculated one from the Alexandria database"}, "values": {"has_imaginary_modes": false, "highest_frequency_cm-1": 614, "optical_frequencies_at_gamma_cm-1": [154, 162, 171, 176, 176, 181, 184, 195, 240, 341, 347, 358, 419, 422, 468, 472, 478, 485, 536, 573, 611], "frequencies_at_zone_boundary_cm-1": {"q = (1/2, 1/2, 0)": [112, 112, 140, 140, 150, 157, 165, 168, 182, 187, 214, 227, 340, 349, 385, 420, 426, 476, 488, 489, 517, 521, 576, 614], "q = (1/2, 1/2, 1/2)": [116, 159, 159, 161, 163, 170, 171, 176, 184, 188, 198, 222, 309, 356, 374, 425, 426, 436, 480, 502, 526, 536, 565, 570], "q = (1, 0, 0) ≡ (0, 1, 0)": [122, 124, 133, 135, 140, 150, 164, 174, 180, 184, 196, 240, 332, 338, 359, 407, 422, 456, 472, 495, 497, 552, 575, 613], "q = (1, 0, 1/2)": [130, 159, 163, 165, 177, 182, 182, 184, 190, 204, 208, 211, 322, 350, 362, 428, 434, 452, 458, 485, 521, 538, 568, 568], "q = (0, 0, 1/2)": [132, 147, 160, 162, 168, 170, 172, 180, 202, 203, 204, 212, 314, 335, 352, 417, 428, 445, 463, 481, 537, 541, 561, 579]}, "dispersion_cm-1": {"(ζ, 0, 0)": {"ζ = 0": [0, 0, 0, 154, 162, 171, 175, 176, 181, 184, 195, 240, 341, 347, 358, 419, 422, 468, 472, 478, 485, 536, 573, 611], "ζ = 1/4*": [59, 63, 99, 155, 155, 157, 168, 168, 178, 191, 207, 238, 341, 345, 371, 423, 425, 472, 481, 484, 487, 540, 574, 612], "ζ = 1/2*": [105, 114, 136, 144, 145, 153, 160, 167, 175, 198, 214, 234, 340, 341, 385, 423, 427, 477, 482, 493, 494, 548, 575, 614], "ζ = 3/4*": [121, 126, 134, 142, 147, 153, 154, 158, 188, 196, 202, 236, 335, 337, 372, 414, 424, 466, 475, 497, 497, 551, 575, 614], "ζ = 1": [122, 124, 133, 135, 140, 150, 164, 174, 180, 184, 196, 240, 332, 338, 359, 407, 422, 456, 472, 495, 497, 552, 575, 613]}, "(0, ζ, 0)": {"ζ = 0": [0, 0, 0, 154, 162, 171, 175, 176, 181, 184, 195, 240, 341, 347, 358, 419, 422, 468, 472, 478, 485, 536, 573, 611], "ζ = 1/4*": [35, 36, 70, 151, 165, 168, 172, 179, 180, 181, 195, 238, 340, 349, 358, 420, 420, 470, 477, 478, 487, 530, 574, 611], "ζ = 1/2*": [70, 71, 127, 142, 160, 166, 168, 171, 177, 186, 195, 236, 337, 349, 358, 414, 421, 464, 474, 490, 505, 517, 576, 612], "ζ = 3/4*": [102, 102, 134, 152, 153, 157, 160, 167, 179, 186, 195, 237, 334, 342, 359, 409, 422, 459, 473, 494, 503, 536, 577, 613], "ζ = 1": [122, 124, 133, 135, 140, 150, 164, 174, 180, 184, 196, 240, 332, 338, 359, 407, 422, 456, 472, 495, 497, 552, 575, 613]}, "(0, 0, ζ)": {"ζ = 0": [0, 0, 0, 154, 162, 171, 175, 176, 181, 184, 195, 240, 341, 347, 358, 419, 422, 468, 472, 478, 485, 536, 573, 611], "ζ = 1/8*": [49, 62, 102, 156, 157, 159, 171, 178, 180, 182, 195, 236, 340, 345, 361, 421, 424, 468, 472, 478, 484, 541, 571, 609], "ζ = 1/4": [95, 109, 136, 156, 165, 169, 169, 171, 174, 190, 196, 225, 334, 340, 363, 421, 426, 463, 467, 473, 501, 558, 565, 593], "ζ = 3/8*": [133, 135, 136, 158, 165, 168, 178, 184, 193, 196, 200, 216, 321, 336, 357, 419, 427, 450, 465, 478, 524, 561, 562, 574], "ζ = 1/2": [132, 147, 160, 162, 168, 170, 172, 180, 202, 203, 204, 212, 314, 335, 352, 417, 428, 445, 463, 481, 537, 541, 561, 579]}}, "density_of_states": {"bin_width_cm-1": 40, "percent_of_modes": [0, 1, 3, 15, 24, 7, 0, 2, 7, 4, 8, 8, 7, 5, 6, 2]}, "mean_frequency_cm-1": 314, "mean_frequency_by_element_cm-1": {"Zr": 184, "O": 341, "N": 478}, "debye_temperature_of_the_mean_frequency_K": 602, "widest_gap_cm-1": 65, "branch_groups": [{"branches": 12, "range_cm-1": [0, 243], "kinetic_energy_percent": {"Zr": 95}}, {"branches": 3, "range_cm-1": [308, 385], "kinetic_energy_percent": {"O": 93}}, {"branches": 9, "range_cm-1": [407, 614], "kinetic_energy_percent": {"N": 94}}], "zero_point_energy_meV_per_atom": 58.4, "vibrational_free_energy_meV_per_atom": {"50 K": 58, "100 K": 57, "200 K": 47, "298 K": 30, "600 K": -62, "1000 K": -240}, "vibrational_entropy_J_per_K_mol_atoms": {"50 K": 0.8, "100 K": 4.7, "200 K": 13.4, "298 K": 20.8, "600 K": 36.3, "1000 K": 48.6}, "isochoric_heat_capacity_J_per_K_mol_atoms": {"50 K": 2.7, "100 K": 8.8, "200 K": 16.5, "298 K": 20.2, "600 K": 23.6, "1000 K": 24.4}, "isochoric_specific_heat_at_298_K_J_per_g_K": 0.382, "mean_on_site_force_constant_N_per_m": {"Zr": 214, "O": 112, "N": 196}, "rms_displacement_along_one_axis_at_298_K_Å": {"Zr": 0.058, "O": 0.074, "N": 0.067}, "rms_displacement_along_one_axis_at_0_K_Å": {"Zr": 0.033, "O": 0.057, "N": 0.053}, "rms_displacement_by_axis_at_298_K_Å": {"Zr": {"a": 0.057, "b": 0.057, "c": 0.06}, "O": {"a": 0.071, "b": 0.073, "c": 0.078}, "N": {"a": 0.069, "b": 0.067, "c": 0.065}}}, "ground_state": {"method": "r²SCAN", "program": "dft", "energy_above_hull_meV_per_atom": 78, "magnetic_order": "none"}, "notes_on_the_results": {"notes": ["The zone's boundary is listed only where a wave doubles the cell. The softest mode there has 94% of its kinetic energy on Zr, and moves the atoms mostly along c."]}, "run_times": {"this_property": ["r²SCAN single point (8 atoms, 960 k-points): 20 s on 4 vCPUs (Intel Xeon).", "r²SCAN single point, 56 runs: from 8 s (8 atoms, 960 k-points) to 3.1 min (32 atoms, 240 k-points) on 16 vCPUs, summing to 55 min.", "phonopy, phonon spectrum and thermal properties from given force constants (8 atoms): 1 s on 4 vCPUs (AMD EPYC).", "phonopy, phonon density of states from given force constants (8 atoms): 1 s on 4 vCPUs (AMD EPYC).", "phonopy, phonon dispersion from given force constants (8 atoms): 1 s on 4 vCPUs (AMD EPYC).", "Together these used 15 vCPU-hours."]}}